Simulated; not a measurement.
{"formula": "RaMg2OsH8", "space_group": "P4_2/mmc", "property": "band gap", "method": {"name": "HSE06, without phonons or spin–orbit coupling, but for the values that name the coupling", "program": "dft", "known_error": "In our tests on 13 compounds of Ru, Rh or Os without moments, to which it gave under 2.3 eV, HSE06's gap was always wider than the measured one, by 0.35 eV on average."}, "notes": ["If this gap lies between the filled and the empty d levels of Os, excitations within that shell can absorb light far below it.", "HSE06's band edges were sought on its k-mesh, at points where the ground state's bands lie at or near their edges, and where its own levels pointed to a narrower gap. So a place that symmetry doesn't fix is usually taken from those bands, and is only rough.", "The change that spin–orbit coupling makes to the gap is from HSE06 made self-consistent with it.", "Coordinates of k are in the reciprocal axes of the conventional cell.", "The remaining notes are on the crystal's structure and ground state.", "Nearly all the compounds of Ra from which the hull is built are copies of like elements' compounds, so a missing competing phase is likelier than usual."], "structure": {"cell": {"a": 5.031, "c": 10.917}, "sites": [["Ra", "2c", 0, 0.5, 0], ["Mg", "4i", 0, 0.5, 0.3599], ["Os", "2e", 0, 0, 0.25], ["H", "4g", 0, 0, 0.0953], ["H", "4k", 0.2444, 0.5, 0.5], ["H", "8n", 0.2409, 0.2409, 0.25]], "relaxed_in": "r²SCAN", "starting_structure": "a guess, made by putting other elements into another crystal's structure, with its cell estimated from like compounds, by learned potentials and a fit to DFT's volumes"}, "values": {"band_gap_eV": 3.31, "gap_type": "indirect", "valence_top_at": "A", "conduction_bottom_at": "M", "least_direct_gap_eV": 3.43, "least_direct_gap_at": "near k = (0.5, 0.5, 0.27)", "band_gap_with_spin_orbit_eV": 3.15, "gap_type_with_spin_orbit": "indirect, but nearly direct", "least_direct_gap_with_spin_orbit_eV": 3.17}, "ground_state": {"method": "r²SCAN", "program": "dft", "energy_above_hull_meV_per_atom": 0, "band_gap_eV": 2.48, "band_gap_with_spin_orbit_eV": 2.35, "magnetic_order": "none"}, "notes_on_the_results": {"notes": ["At their nearest, the two edges' k-points lie 0.29 Å⁻¹ apart."]}, "run_times": {"this_property": ["HSE06 single point with band energies (24 atoms, 75 k-points, bands at 7 k-points): 40 s on 32 vCPUs (Intel Xeon).", "HSE06 single point with band energies (24 atoms, 16 k-points, bands at 3 k-points): 11 s on 16 vCPUs (Intel Xeon).", "HSE06+SOC single point with band energies (24 atoms, 16 k-points, bands at 3 k-points): 10 min on 32 vCPUs (Intel Xeon).", "Together these used 5.9 vCPU-hours."]}}